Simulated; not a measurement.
{"formula": "TiS3", "space_group": "P2_1/m", "property": "the optical frequencies, with the atoms that move in each", "method": {"name": "lattice dynamics at Γ, starting from the crystal as relaxed in PBE+D3", "program": "our DFT code", "run_in": "PBE+D3", "as_run": ["Our DFT code calculated the vibrations at Γ by perturbation theory in PBE+D3, for the relaxed crystal."], "in_general": "The harmonic frequencies at the zone centre of the primitive cell are calculated in the ground state's own method and magnetic order, for a metal or an insulator. They leave out the longitudinal shift, anharmonicity and the rest of the zone, so they can't show that a crystal is stable. Against 15 or more crystals' measurements, r²SCAN's and HSE06's highest frequency was typically 2 or 3% off, more if soft. Our DFT code gives the force constants, or VASP the forces on displaced atoms, from which our own scripts take them. The scripts impose the crystal's symmetry and the acoustic sum rule, and find the modes."}, "notes": ["Our DFT code calculated the vibrations at Γ by perturbation theory in PBE+D3, for the relaxed crystal."], "structure": {"cell": {"a": 4.904, "b": 3.372, "c": 8.683, "beta": 97.19}, "sites": [["Ti", "2e", 0.2159, 0.25, 0.3449], ["S", "2e", 0.0351, 0.25, 0.8251], ["S", "2e", 0.618, 0.25, 0.831], ["S", "2e", 0.7379, 0.25, 0.4483]], "relaxed_in": "PBE+D3", "starting_structure": "a measured one from the Crystallography Open Database"}, "values": {"lowest_optical_vibration_at_Γ_in_cm⁻¹": 80, "highest_vibration_at_Γ_without_the_longitudinal_shift_in_cm⁻¹": 538}, "notes_on_the_results": {"notes": ["Optical vibrations at Γ in cm⁻¹, each with the element that has the largest share of its kinetic energy: 80 (95% S), 84 (100% S), 92 (100% S), 93 (92% S), 120 (71% S), 132 (62% S), 180 (70% S), 190 (94% S), 209 (100% S), 220 (100% S), 272 (67% Ti), 272 (65% Ti), 291 (84% S), 294 (85% S), 300 (80% S), 323 (58% S), 344 (59% Ti), 367 (54% S), 397 (51% S), 534 (97% S), 538 (96% S). In a polar crystal these are the transverse frequencies.", "Each element's frequency in cm⁻¹, if one of its atoms moved in every primitive cell, all in step, with the other atoms held, as a root mean square over sites and directions: Ti 270 and S 267. That leaves out the forces between an atom and its own copies, the nearest 3.4 Å away, so an atom that moved alone could be far faster. The root mean square of all the frequencies at Γ, with the three acoustic ones as zero, is 268 cm⁻¹."]}, "run_times": {"this_calculation": ["Our DFT code, PBE+D3 DFPT Γ-point phonons with their ground state (8 atoms, 288 k-points): 31 s on 16 vCPUs (AMD EPYC)."]}}